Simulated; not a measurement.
{"formula": "Y3AgCd3Ga2", "space_group": "P-62m", "property": "relaxed structure and formation energy", "method": {"name": "r²SCAN", "program": "dft", "known_error": "On alloys and other crystals with few anions or none in our tests, it missed measured formation enthalpies by 0.05 eV per atom and volumes by 1.5% on average. Its competing phases and elements may have used any of our builds. Put on one zero, their energies agreed within 0.13 meV per atom in nine of ten, but about one magnetic run in fifty ended in another state."}, "notes": ["The hull is built from a list of measured and predicted phases of these elements, in the same method. Most of those were relaxed by a learned potential and then loosely by DFT, which in a few left the potential's cell as it was.", "In our tests the cohesive energies of 22 transition metals missed by 0.4 eV per atom on average, and a compound carries its elements' errors in proportion.", "The states at the Fermi level are averaged over about 0.1 eV.", "The formation energy is relative to hcp Y (ferromagnetic in r²SCAN, unlike the real metal; the moments lower that metal by about 40 meV per Y atom), fcc Ag, hcp Cd and α-Ga.", "Our list of phases has no other structure of this formula, so none was compared."], "structure": {"cell": {"a": 7.318, "c": 4.331}, "sites": [["Y", "3f", 0.4197, 0, 0], ["Ag", "1a", 0, 0, 0], ["Cd", "3g", 0.7495, 0, 0.5], ["Ga", "2d", "1/3", "2/3", 0.5]], "relaxed_in": "r²SCAN", "before_relaxation": {"source": "a calculated one from the Open Quantum Materials Database", "space_group": "P-62m", "cell": {"a": 7.516, "c": 4.154}, "sites": [["Y", "3f", 0.4142, 0, 0], ["Ag", "1a", 0, 0, 0], ["Cd", "3g", 0.742, 0, 0.5], ["Ga", "2d", "1/3", "2/3", 0.5]]}}, "values": {"formation_energy_eV_per_atom": -0.562, "energy_above_hull_meV_per_atom": 0, "cohesive_energy_eV_per_atom": 3.24, "band_gap_eV": 0.0, "states_at_fermi_level_per_eV_per_atom": 0.37, "unenhanced_sommerfeld_coefficient_mJ_per_K2_per_mol_of_atoms": 0.87, "density_g_per_cm3": 7.04, "volume_Å3_per_atom": 22.32, "magnetic_order": "none", "dimensions_of_bonding": 3, "is_polar": false, "nearest_neighbours_Å": {"Cd–Ga": 2.79, "Ag–Cd": 2.84, "Y–Ag": 3.07}, "neighbours": {"Y": "1 Ag at 3.07 Å, 4 Ga at 3.08 Å and 6 Cd (2 at 3.24 and 4 at 3.44 Å)", "Ag": "6 Cd at 2.84 Å and 3 Y at 3.07 Å", "Cd": "2 Ga at 2.79 Å, 2 Ag at 2.84 Å, 2 Cd at 3.18 Å and 6 Y (2 at 3.24 and 4 at 3.44 Å)", "Ga": "3 Cd at 2.79 Å and 6 Y at 3.08 Å"}, "shortest_distances_of_other_pairs_Å": {"Y–Y": 3.8}, "lowest_mixture_of_other_formulas": [{"formula": "YCdGa", "space_group": "P-62m", "share_of_atoms": 0.667, "formation_energy_eV_per_atom": -0.611, "structure_is_by_analogy": true}, {"formula": "YAgCd", "space_group": "P-62m", "share_of_atoms": 0.333, "formation_energy_eV_per_atom": -0.361, "structure_is_by_analogy": true}], "energy_above_that_mixture_meV_per_atom": -35}, "notes_on_the_results": {"notes": ["DFT reaches this structure both by itself and after a learned potential has taken the relaxation's first steps. No distortion of lower symmetry was looked for, except any that an order of spins or orbitals brings, so the crystal may be unstable against one.", "The relaxed crystal is itself among the listed phases, one from OQMD.", "No lower state came from starting with parallel or opposed spins."]}, "run_times": {"relaxation_and_ground_state": ["The learned potential PET-MAD, first guess at the structure, which DFT may not use (9 atoms): 17 s on 4 vCPUs (AMD EPYC).", "r²SCAN single point, 10 runs: from 17 s (9 atoms, 288 k-points, light settings) to 48 s (18 atoms, 100 k-points, spin-polarised, light settings) on 4 vCPUs (Intel Xeon), summing to 5.3 min.", "r²SCAN single point, 3 runs (18 atoms, 144 k-points, spin-polarised, light settings): 37 to 50 s each on 16 vCPUs (Intel Xeon), summing to 2.1 min.", "r²SCAN relaxation, 2 runs (9 atoms): 29 s (112 k-points, 4 steps) and 44 s (225 k-points, 6 steps) on 4 vCPUs (Intel Xeon).", "r²SCAN relaxation (9 atoms, 588 k-points, 4 steps): 12 s on 16 vCPUs (Intel Xeon).", "r²SCAN single point with band energies (9 atoms, 243 k-points, bands at 116 k-points): 14 s on 16 vCPUs (Intel Xeon).", "Together these used 68 vCPU-minutes."]}}